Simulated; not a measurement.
{"formula": "CsBeGaI4", "space_group": "P2_1/m", "property": "electric field gradients and quadrupole couplings", "method": {"name": "r²SCAN+rVV10", "program": "dft", "known_error": "In our tests on 74 crystals, 83 quadrupole couplings of various elements lay typically 10% from the measured ones, and within 25% four times in five, though small ones can be far off."}, "notes": ["The gradients are for atoms at rest. Vzz is the tensor's principal value of largest size. A coupling is the size of eQVzz/h, for the isotope's tabulated quadrupole moment Q (Stone, IAEA, INDC(NDS)-0833, 2021). A site's number counts its element's sites in the structure's order.", "Spin–orbit coupling is left out, which can move the gradients at and beside I. In our tests it moved some heavy elements' by next to nothing, and Bi's in Bi₂Se₃ by over half.", "The remaining notes are on the crystal's structure and ground state.", "The gap of a halide in r²SCAN+rVV10 is typically 25 to 35% too narrow, by our tests.", "With spin–orbit coupling a gap in r²SCAN+rVV10 is usually too narrow, so it needn't be nearer the real one than the gap without."], "caution": "Some of these results are doubtful; see the notes after them.", "structure": {"cell": {"a": 6.832, "b": 7.853, "c": 10.771, "beta": 114.2}, "sites": [["Cs", "2e", 0.2004, 0.25, 0.4164], ["Be", "2e", 0.6695, 0.25, 0.8017], ["Ga", "2e", 0.3046, 0.25, 0.9804], ["I", "2e", 0.8651, 0.25, 0.6595], ["I", "2e", 0.9007, 0.25, 0.0416], ["I", "4f", 0.5495, 0.4958, 0.2457]], "relaxed_in": "r²SCAN+rVV10", "starting_structure": "a calculated one from the Alexandria database"}, "values": {"sites": {"Cs": {"Vzz_1e21_V_per_m2": 3.5, "asymmetry": 0.24, "isotope": "133Cs", "quadrupole_coupling_size_MHz": 0.29, "highest_NQR_line_MHz": 0.062}, "Be": {"Vzz_1e21_V_per_m2": 0.028, "asymmetry": 0.39, "isotope": "9Be", "quadrupole_coupling_size_MHz": 0.035, "highest_NQR_line_MHz": 0.018}, "Ga": {"Vzz_1e21_V_per_m2": -2.34, "asymmetry": 0.93, "isotope": "69Ga", "quadrupole_coupling_size_MHz": 9.65, "highest_NQR_line_MHz": 5.47}, "I1": {"Vzz_1e21_V_per_m2": 28.0, "asymmetry": 0.18, "Vzz_axis": "towards a neighbouring Be", "isotope": "127I", "quadrupole_coupling_size_MHz": 466, "highest_NQR_line_MHz": 139}, "I2": {"Vzz_1e21_V_per_m2": -24.3, "asymmetry": 0.91, "Vzz_axis": "along b", "isotope": "127I", "quadrupole_coupling_size_MHz": 405, "highest_NQR_line_MHz": 109}, "I3": {"Vzz_1e21_V_per_m2": 23.8, "asymmetry": 0.51, "Vzz_axis": "towards a neighbouring Be", "isotope": "127I", "quadrupole_coupling_size_MHz": 396, "highest_NQR_line_MHz": 113}}}, "ground_state": {"method": "r²SCAN+rVV10", "program": "dft", "energy_above_hull_meV_per_atom": 52, "magnetic_order": "none"}, "notes_on_the_results": {"notes": ["By Löwdin's projections, I1's p orbital along the axis of Vzz holds 1.58 electrons, and the two across it 1.82 each on average; I2's p orbital along the axis of Vzz holds 1.87 electrons, and the two across it 1.64 each on average; I3's p orbital along the axis of Vzz holds 1.58 electrons, and the two across it 1.79 each on average. These counts move charge from anions to cations, so they compare only between sites with like neighbours, and to about 0.03 electron. In our tests such counts followed large changes of a gradient, but not always those of about 10%.", "Where the asymmetry is near 1, Vzz's sign and axis say little."]}, "run_times": {"this_property": ["r²SCAN+rVV10 single point with electric field gradients (14 atoms, 72 k-points): 16 s on 16 vCPUs (Intel Xeon).", "r²SCAN+rVV10 single point (14 atoms, 72 k-points): 25 s on 16 vCPUs (Intel Xeon).", "Together these used 11 vCPU-minutes."]}}